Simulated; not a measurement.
{"formula": "Mg2IrPt", "space_group": "P4/mmm", "property": "Bader charges", "method": {"name": "r²SCAN, with Bader's analysis of the density", "program": "our DFT code", "known_error": "In our tests on over 100 crystals, our DFT code's and VASP's mean charges of an element differed by 0.01 e in the median, and by about 0.3 e at most, in perchlorates, where our DFT code's match a calculation with all the electrons."}, "notes": ["A Bader charge is not an oxidation state: in a salt it's usually smaller, and in an alloy it also counts how the atoms share the space.", "Our own script averages the atoms' charges, and gives any maximum of the density on a bond between two like atoms of a non-metal or metalloid to those atoms.", "Electrons between the atoms, as in an electride, count as an atom's unless the density has a maximum there.", "The values leave out spin–orbit coupling."], "caution": "The crystal's structure or ground state is in some doubt; see the notes after the results.", "values": {"mean_charges_e": {"Mg": 1.62, "Ir": -1.72, "Pt": -1.53}, "mean_basin_volumes_Å3": {"Mg": 4.9, "Ir": 25.2, "Pt": 25.1}}, "structure": {"cell": {"a": 3.122, "c": 6.165}, "sites": [["Mg", "2g", 0, 0, 0.2437], ["Ir", "1c", 0.5, 0.5, 0], ["Pt", "1d", 0.5, 0.5, 0.5]], "relaxed_in": "r²SCAN", "starting_structure": "a calculated one from the Alexandria database"}, "ground_state": {"method": "r²SCAN", "program": "our DFT code", "energy_above_hull_meV_per_atom": 38, "magnetic_order": "none"}, "notes_on_the_results": {"notes": ["The remaining notes are on the crystal's structure and ground state.", "Another structure of this formula, one from the Materials Project in space group Fm-3m, lies 5 meV per atom below the crystal.", "Spin–orbit coupling takes the ground state's density of states at the Fermi level from 0.34 to 0.42 per eV per atom."]}, "run_times": {"this_property": ["Our DFT code, r²SCAN single point with Bader charges (4 atoms, 3,388 k-points): 14 s on 4 vCPUs (Intel Xeon)."]}}